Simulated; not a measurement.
{"formula": "Rb2(OH)Br", "space_group": "P2_1/m", "property": "lattice thermal conductivity", "of": {"temperature_K": 600}, "method": {"name": "the phonons' Boltzmann equation with three-phonon, four-phonon and isotope scattering, and wave-like tunnelling between branches, on forces from r²SCAN+rVV10", "program": "The DFT code, phono3py 4.13 and FourPhonon 1.3, with our own scripts for the force constants", "known_error": "In our tests near 300 K, some in PBEsol, crystals that were too anharmonic for this method or had imaginary modes came out at 0.3 to 4 times the measured value."}, "notes": ["The crystal is taken as perfectly ordered, and any mixing of its elements on one kind of site, as in a solid solution, would usually lower the conductivity, and greatly if their masses differ widely.", "An element's sites are numbered in the order in which the structure lists them.", "Wavevectors q are in the reciprocal axes of the conventional cell.", "The remaining notes are on the crystal's structure and ground state.", "The gap in r²SCAN+rVV10 is typically 20 to 30% too narrow, by our tests."], "caution": "Some of these results are doubtful; see the notes after them.", "structure": {"cell": {"a": 6.848, "b": 4.43, "c": 8.845, "beta": 108.38}, "sites": [["Rb", "2e", 0.207, 0.25, 0.3831], ["Rb", "2e", 0.2175, 0.25, 0.9643], ["O", "2e", 0.808, 0.25, 0.8291], ["H", "2e", 0.6595, 0.25, 0.7886], ["Br", "2e", 0.6764, 0.25, 0.3016]], "relaxed_in": "r²SCAN+rVV10", "starting_structure": "a calculated one from the Materials Project"}, "values": {"conductivity_W_per_m_K": null}, "ground_state": {"method": "r²SCAN+rVV10", "program": "dft", "energy_above_hull_meV_per_atom": 9, "magnetic_order": "none"}, "notes_on_the_results": {"notes": ["The conductivity isn't settled, since in displacements as large as thermal motion's at 600 K the cubic forces are 46.3% of the harmonic ones, and we trust force constants of the lattice at rest only up to 30%. The fitted force constants give no imaginary phonon.", "The calculation gives its phonons a mean width of 33.4% of their frequencies, counting none as over 100%, which is too wide for the method, whose limit is 8%. That width may be the method's error, since the crystal has stiff bonds, with phonons up to 3750 cm⁻¹, and where such bonds swing, as in a molecular ion, this method can overstate four-phonon scattering. Without four-phonon scattering, whose calculated rates are unsure once they are so high, the mean width would be 7.0%. The solution itself came to 0.56 W/(m K), as a mean over directions. That and the figures below may be far off, and count as no values. In our tests, crystals that were too anharmonic mostly came out at 0.4 to 0.9 times their measured conductivities, but CuI at 4 times. The force constants were fitted to the forces in 142 randomly displaced supercells, with Born charges found by perturbation theory with r²SCAN.", "By direction, the solution came to 0.72 W/(m K) along a, 0.45 along b and 0.45 along c, and its principal values are 0.45, 0.45 and 0.76. The lowest lies 4° from c.", "The heat capacity is 1.48 MJ/(m³ K). In displacements as large as classical thermal motion's, the cubic forces are 46% of the harmonic ones. The strongest bonds set that figure, which says little of a loosely held atom. Over all the modes, most of which carry little heat, the phonons' widths are on average 33.4% of their frequencies, and would be 7.0% without four-phonon scattering. Four-phonon collisions make 52% of the scattering of those that carry the heat.", "Half of the heat is carried by phonons below 36 cm⁻¹, and nine tenths below 82, in a spectrum that reaches 3750 and whose widest gap runs from 586 to 3749. Half is carried by free paths of over 1.6 nm, in modes that hold 2.0% of the heat capacity. Half is carried by phonons that are faster than 1.5 km/s, and half by those that live longer than 1.00 ps. These medians follow whichever modes still carry the heat, so more scattering can raise them.", "By frequency, in steps of 10 cm⁻¹ from zero, the shares of the heat are 6, 22, 14, 12, 10, 9, 7, 8, 4 and 2%, with 5% above 100. By branch, counted from the lowest at each wavevector, the first 6 carry 18, 23, 19, 7, 3 and 5%, and the other 24 together 25%.", "These are the 8 modes with the largest shares of the heat on this mesh of 945 wavevectors, each with its number of equivalent wavevectors, its frequency, speed and lifetime, and their joint share: branch 2 at q = (0, 1/15, 1/7), ×4, 11 cm⁻¹, 1.4 km/s, 25 ps, 2.7%; branch 3 at q = (0, 0, 1/7), ×2, 17 cm⁻¹, 3.0 km/s, 8.3 ps, 2.4%; branch 3 at q = (0, 1/15, 0), ×2, 16 cm⁻¹, 3.1 km/s, 9.2 ps, 2.4%; branch 1 at q = (0, 0, 1/7), ×2, 7 cm⁻¹, 1.6 km/s, 24 ps, 1.8%; branch 1 at q = (1/9, 0, 0), ×2, 5 cm⁻¹, 0.92 km/s, 58 ps, 1.6%; branch 3 at q = (0, 1/15, 1/7), ×4, 26 cm⁻¹, 3.4 km/s, 2.1 ps, 1.3%; branch 3 at q = (1/9, 0, −1/7), ×2, 18 cm⁻¹, 2.8 km/s, 4.9 ps, 1.2%; branch 1 at q = (0, 1/15, 0), ×2, 5 cm⁻¹, 1.1 km/s, 39 ps, 1.2%. The modes nearest Γ also stand for the longer waves that the mesh misses, so their shares, and those of the lowest frequencies, depend on the mesh. The four-phonon rates are sampled at random, so the lifetime and share of a mode that is scattered mostly that way can be far off.", "It would be 75% higher without four-phonon scattering, the same with one isotope of each element, and the same by relaxation times, which treat every collision as resisting the flow. Tunnelling between modes gives 63% of it, or 0.35 W/(m K), which is left out of the shares of the heat above. Our own correction for the longest sound waves, which phono3py's mesh samples poorly, gives 4% of the conductivity. In grains of 100 nm, whose walls scatter every phonon, it is 0.54 W/(m K), or 96% as much. That includes 0.35 W/(m K) of tunnelling, which was calculated again with the walls' scattering added to the modes' widths. Of the heat in those grains, tunnelling aside, half is carried below 39 cm⁻¹ and nine tenths below 84, and the lowest three branches carry 58%. With tunnelling, the conductivity within such a grain is 0.71 W/(m K) along a, 0.44 along b and 0.44 along c. Tunnelling isn't calculated again for the mean values without four-phonon scattering and with one isotope of each element, but is held at 0.35 W/(m K).", "By the fitted force constants, the lowest optical mode at Γ is 36 cm⁻¹, moving the atoms mostly along b, with 51% of its kinetic energy on Rb (34% on Rb1 and 18% on Rb2) and 45% on Br; and the lowest mode of the waves that double the cell, at q = (1/2, 0, 0), is 17 cm⁻¹, moving the atoms mostly along b, with 64% of its kinetic energy on Rb (33% on Rb1 and 31% on Rb2) and 30% on Br. Under 40 cm⁻¹ the fit can be off by tens of cm⁻¹, and can hide a weak instability. A mode can be low because its atoms are heavy, so these shares needn't show which atom is held most loosely.", "At 600 K its phonons are strongly damped. Heat then also shifts their frequencies, which is left out, and can change the value by a third or more. The widths and the four-phonon share may be too high, and the conductivity too low, since the crystal has stiff bonds, with phonons up to 3750 cm⁻¹, and where such bonds swing, as in a molecular ion, this method can overstate four-phonon scattering. Hydrogen's zero-point motion is large, and its effect on the force constants is left out. In our test, r²SCAN gave LiH 1.5 times its measured conductivity, and NaH 3 times a pressed pellet's.", "A separate calculation of its harmonic spectrum, by frozen waves, found no imaginary mode at its own wavevectors."]}, "run_times": {"this_property": ["Drawing of randomly displaced supercells: 1 s on 4 vCPUs (AMD EPYC).", "r²SCAN+rVV10 single point, 104 runs: from 6 s (50 atoms, 4 k-points) to 13 s (50 atoms, 6 k-points) on 16 vCPUs (AMD EPYC), summing to 16 min.", "r²SCAN+rVV10 single point, 42 runs: from 10 s (30 atoms, 4 k-points) to 16 s (40 atoms, 4 k-points) on 4 vCPUs (AMD EPYC), summing to 9.1 min.", "r²SCAN DFPT permittivity and Born charges with their ground state (10 atoms, 36 k-points, further k-points of its own for the field's response): 10 s on 16 vCPUs (AMD EPYC).", "phono3py and FourPhonon, phonon Boltzmann transport with three-phonon scattering and randomly sampled four-phonon processes, after a fit of force constants to given forces (10 atoms, 945 three-phonon q-points): 6.2 min on 16 vCPUs (AMD EPYC).", "Together these used 6.4 vCPU-hours."]}}